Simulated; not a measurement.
{"formula": "Sr2CuFeO3S", "space_group": "P4/nmm", "property": "magnetocrystalline anisotropy and orbital moments", "method": {"name": "r²SCAN with spin–orbit coupling, in the projected form, by second variation", "program": "dft", "known_error": "On insulators with first-row d³ or high-spin d⁵ ions in our tests, it missed the measured anisotropy by up to 0.35 meV per magnetic atom. On eight of those in the DFT code, second variation missed by up to 0.13 meV, which was half of that crystal's measured value, and gave the wrong sign for one with a tiny anisotropy. r²SCAN has no unique form for spins that can tilt. On 60 random magnets with small cells, in the DFT code but with older PAW data and coarser k-meshes, the spin–orbit part in its multicollinear form, which we trust less, differed from the projected form's by a median of 21%, and had the other sign for 6. In the projected form, second variation came within 10% of self-consistent runs for 56 of the 58 of those that had both."}, "notes": ["In the calculated order, spins are opposed in all of the Fe–Fe pairs at 3.88 Å and in none at 5.49 Å. The real crystal's pattern can be another.", "The anisotropy is for 0 K, and includes the dipolar energy. We haven't tested the orbital moments against measurements.", "An element's sites are numbered as they come in the structure.", "The remaining notes are on the crystal's structure and ground state.", "r²SCAN can choose the wrong magnetic order, or give one to a crystal that really has none."], "caution": "The crystal's structure or ground state is in some doubt; see the notes after the results.", "values": {"anisotropy_constant_MJ_per_m3": -0.2, "anisotropy_energy_meV_per_magnetic_atom": -0.15, "easy_plane_at_right_angles_to": "c", "direction_is_clear_of_the_known_error": false, "orbital_moments_μB": {"spins along c": {"Fe": 0.017, "O1": -0.001}, "spins along [110]": {"Fe": 0.018, "O1": 0.002}}}, "structure": {"origin_choice": 2, "cell": {"a": 3.883, "c": 15.687}, "sites": [["Sr", "2c", 0.25, 0.25, 0.1841], ["Sr", "2c", 0.25, 0.25, 0.4117], ["Cu", "2a", 0.75, 0.25, 0], ["Fe", "2c", 0.25, 0.25, 0.6898], ["O", "2c", 0.25, 0.25, 0.5688], ["O", "4f", 0.75, 0.25, 0.2883], ["S", "2c", 0.25, 0.25, 0.9102]], "relaxed_in": "r²SCAN", "starting_structure": "a calculated one from the Materials Project"}, "ground_state": {"method": "r²SCAN", "program": "dft", "energy_above_hull_meV_per_atom": 0, "magnetic_order": "antiferromagnetic"}, "notes_on_the_results": {"notes": ["Spin–orbit coupling is added to the collinear state by second variation. In r²SCAN the spin moments within atomic spheres are Fe ±3.61, O1 ±0.20 μB. Without spin–orbit coupling, and on a rough k-mesh, the gap is about 1.0 eV.", "The spins come out lying in the plane at right angles to c. Along c they cost 0.148 meV per magnetic atom more, so K = −0.201 MJ/m³. In our tests on insulators semilocal functionals have missed by as much as this K, so which direction is easiest is in some doubt. The order has less symmetry than the crystal, and these directions are for one of its domains.", "In meV per magnetic atom, the energy along [110] less that along c is made of −0.194 from spin–orbit coupling in second variation and +0.045 from the dipolar fields between the atoms (without a sample's shape). Half the change in each element's spin–orbit energy is Sr +0.003, Cu +0.001, Fe −0.194, O −0.004, S +0.000. That splits what two elements cause together equally between them, and would add up to the first part if second order were exact.", "Orbital moments are means over a site's atoms, projected on orthogonalised (Löwdin) atomic orbitals, in second variation, and positive where parallel to the atom's spin.", "The dipolar part is summed over the spin density of the run without spin–orbit coupling. It leaves out each atom's field on itself, taking an atom to be all the points that lie nearest to it. With touching spheres as the atoms, it would be +0.057 meV per magnetic atom, in place of +0.045.", "In its projected form, r²SCAN sees the spin density only along the direction that is being tested, so a tilt of the spins away from that direction has no exchange field.", "The finest k-mesh has 288 points, with a smearing of 0.05 eV. The directions are compared by their free energies at that smearing. The PAW data and the cutoff, of 594 eV, are the defaults of the DFT code.", "The remaining notes are on the crystal's structure and ground state.", "Without a U, the gap in r²SCAN of a compound with moments on an open d shell can be several times too narrow."]}, "run_times": {"this_property": ["r²SCAN single point (32 atoms, 36 k-points, spin-polarised): 24 s on 8 vCPUs (Intel Xeon).", "NumPy and SciPy, dipolar sum over the spin density: 16 s on 8 vCPUs (Intel Xeon).", "r²SCAN single point with force-theorem magnetic anisotropy, continued from the converged state, 2 runs (32 atoms, 36 k-points, spin-polarised): 74 s and 3.3 min (288-point k-mesh for the non-self-consistent bands) on 8 vCPUs (Intel Xeon).", "Together these used 41 vCPU-minutes."]}}